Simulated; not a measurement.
{"formula": "Li3YBi2S6", "space_group": "C2/m", "property": "relaxed structure and formation energy", "method": {"name": "r²SCAN", "program": "dft", "known_error": "On compounds other than oxides and halides in our tests, it missed measured formation enthalpies by 0.06 eV per atom and volumes by 1.6% on average. Its competing phases and elements may have used any of our builds. Put on one zero, their energies agreed within 0.13 meV per atom in nine of ten, but about one magnetic run in fifty ended in another state."}, "notes": ["A learned potential took the relaxation's first steps, and DFT finished it. No distortion of lower symmetry was looked for, except any that an order of spins or orbitals brings, so the crystal may be unstable against one.", "The values with spin–orbit coupling rest on a further run, with no atom moved. All the others leave it out. In our tests on four compounds of Pb, formation energies lay 0.12 eV per atom below measured enthalpies on average without the coupling, and 0.03 below with it.", "The hull is built from a list of measured and predicted phases of these elements, in the same method. Most of those were relaxed by a learned potential and then loosely by DFT, which in a few left the potential's cell as it was.", "In our tests the cohesive energies of 22 transition metals missed by 0.4 eV per atom on average, and a compound carries its elements' errors in proportion.", "Without spin–orbit coupling, which lowers free atoms of Tl, Pb, Bi and Po, the cohesive energy is too high.", "A label such as Li1 counts that element's sites, in the structure's order.", "Our list of phases has no other structure of this formula, so none was compared.", "Without spin–orbit coupling, the gap in r²SCAN of a compound of Pb, Bi or Po can be far wider than the real one, as it is in PbTe and Bi₂Te₃.", "With spin–orbit coupling a gap in r²SCAN is usually too narrow, so it needn't be nearer the real one than the gap without."], "values": {"formation_energy_eV_per_atom": -1.271, "energy_above_hull_meV_per_atom": 2, "cohesive_energy_eV_per_atom": 3.87, "band_gap_eV": 2.32, "gap_is_direct": false, "least_direct_gap_eV": 2.59, "density_g_per_cm3": 4.7, "volume_Å3_per_atom": 21.2, "magnetic_order": "none", "formation_energy_with_spin_orbit_eV_per_atom": -1.21, "band_gap_with_spin_orbit_eV": 1.69, "least_direct_gap_with_spin_orbit_eV": 2.04, "dimensions_of_bonding": 3, "is_polar": false, "nearest_neighbours_Å": {"Li–S": 2.71, "Y–S": 2.75, "Bi–S": 2.8}, "neighbours": {"Li1": "6 S (4 at 2.72 and 2 at 2.78 Å) [LiS₆ octahedron]", "Li2": "6 S (2 at 2.71, 2 at 2.73 and 2 at 2.81 Å) [LiS₆ octahedron, angles 84 to 95°]", "Y": "6 S at 2.75 Å [YS₆ octahedron]", "Bi": "6 S (2 at 2.80, 2 at 2.81 and 2 at 2.83 Å) [BiS₆ octahedron]", "S1": "1 Y at 2.75 Å, 3 Li (1 at 2.78 and 2 at 2.81 Å) and 2 Bi at 2.80 Å", "S2": "3 Li (1 at 2.71, 1 at 2.72 and 1 at 2.73 Å), 1 Y at 2.75 Å and 2 Bi at 2.81 and 2.83 Å"}, "shortest_distances_of_other_pairs_Å": {"Li–Bi": 3.83, "Li–Li": 3.85, "Li–Y": 3.87, "Bi–Bi": 3.93, "Y–Bi": 3.95}, "lowest_mixture_of_other_formulas": [{"formula": "LiBiS2", "space_group": "R-3m", "share_of_atoms": 0.667, "formation_energy_eV_per_atom": -0.849, "structure_is_from": "the Materials Project"}, {"formula": "LiYS2", "space_group": "R-3m", "share_of_atoms": 0.333, "formation_energy_eV_per_atom": -2.123, "structure_is_from": "the Materials Project"}], "energy_above_that_mixture_meV_per_atom": 2}, "structure": {"cell": {"a": 6.849, "b": 11.874, "c": 6.661, "beta": 110.05}, "sites": [["Li", "2a", 0, 0, 0], ["Li", "4g", 0, 0.324, 0], ["Y", "2d", 0, 0.5, 0.5], ["Bi", "4h", 0, 0.1656, 0.5], ["S", "4i", 0.2584, 0, 0.7556], ["S", "8j", 0.249, 0.337, 0.7572]], "relaxed_in": "r²SCAN", "before_relaxation": {"source": "a calculated one from the Alexandria database", "space_group": "C2/m", "cell": {"a": 6.867, "b": 11.913, "c": 6.676, "beta": 110.03}, "sites": [["Li", "2a", 0, 0, 0], ["Li", "4g", 0, 0.3243, 0], ["Y", "2d", 0, 0.5, 0.5], ["Bi", "4h", 0, 0.1657, 0.5], ["S", "4i", 0.259, 0, 0.7571], ["S", "8j", 0.2491, 0.3371, 0.7584]]}}, "notes_on_the_results": {"notes": ["Through its 6 S, each Li shares edges with 6 Li, 2 Y and 4 Bi, and corners with 2 Y and 4 Bi. Through its 6 S, Y shares edges with 6 Li and 6 Bi, and corners with 6 Li. Through its 6 S, Bi shares edges with 6 Li, 3 Y and 3 Bi, and corners with 6 Li.", "The formation energy is relative to bcc Li, hcp Y (ferromagnetic in r²SCAN, unlike the real metal; the moments lower that metal by about 40 meV per Y atom), rhombohedral Bi and orthorhombic S₈.", "No moments survive from a start with parallel spins.", "The band gap is indirect, from the zone-boundary point k = (0, 1, 0) to Γ. The least direct gap lies at the zone-boundary point k = (0, 1, 0). Here k is in the reciprocal axes of the conventional cell."]}, "run_times": {"relaxation_and_ground_state": ["The learned potential PET-MAD, first guess at the structure, which DFT may not use (12 atoms): 10 s on 4 vCPUs (Intel Xeon).", "r²SCAN single point, 3 runs (12 atoms): from 5 s (3×3×3 k-mesh) to 22 s (36 k-points, spin-polarised) on 4 vCPUs, summing to 39 s.", "r²SCAN relaxation (12 atoms, 36 k-points, 5 steps): 9 s on 4 vCPUs (AMD EPYC).", "r²SCAN single point with band energies (12 atoms, 36 k-points, bands at 97 k-points): 5 s on 16 vCPUs (AMD EPYC).", "r²SCAN single point with band energies (12 atoms, 36 k-points, bands at 21 k-points): 17 s on 4 vCPUs (Intel Xeon).", "r²SCAN+SOC single point with band energies, 2 runs (12 atoms, 3×3×3 k-mesh): 6 s (with a search for the band edges over many further k-points) and 7 s (bands at 10 k-points) on 16 vCPUs.", "Together these used 9.8 vCPU-minutes."]}}